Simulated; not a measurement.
{"property": "formation energy and charge levels of a defect in a 2D semiconductor or insulator", "host": "monolayer MoS₂ (2H) under 2% biaxial tension", "formula": "MoS2", "defect": "Co on a site of Mo", "symbol": "Co_Mo", "series": ["Atoms on a site of Mo, in monolayer MoS₂ under 2% biaxial tension, with what is put in changing", "Co_Mo in monolayer MoS₂, with the biaxial strain changing"], "method": "Plane-wave PAW DFT in our DFT code, on a free-standing monolayer that repeats only in its plane, with no symmetry and no vibrations. r²SCAN+rVV10 made 95 rough relaxations in a cell of 48 sites at one k-point, from different sites, remade bonds, random moves and net spins, and from the lowest neutral shapes among 120 relaxations in a learned potential. The search had no starts from the learned potential PET-MAD. In 3,051 other cases its starts gave a neutral form over 0.1 eV (4% of a typical gap) below the other first starts' in 1.0%, and such a form of another defect in 2.4%. That test covered only neutral states. r²SCAN+rVV10 relaxed the lowest few at each charge in the main cell of 108 sites at Γ, and HSE06, which has no dispersion here, relaxed the lowest few of those, and each charge's shape at the next. r²SCAN+rVV10 also tried HSE06's lowest. rev-vdW-DF2 relaxed only r²SCAN+rVV10's lowest, or failing that HSE06's. Each of these three functionals has its own lattice, which is strained and held. Forces were brought under 0.025 eV/Å. The charges from −2 to +2 were tried. The screened hybrid is a single point on HSE06's structure. It is r²SCAN with a share of exact exchange that follows the sheet's calculated screening, from 6% at short range to 100% at long range. Spin–orbit coupling is only in the values that name it, which are single points with any moment along the normal. Each listed charge's lowest state in the main cell was tested by our DFT code's search for lower electronic states. A charged cell is corrected to a lone defect by our own form of the dielectric-slab correction (after Komsa and others, Phys. Rev. X 4, 031044), with r²SCAN+rVV10's static polarisabilities and the far atoms' potentials.", "lab_check_and_known_error": "This kind missed its lab check for levels, sites and ionisation energies, and passed it for the type of doping. The levels were measured by tunnelling in Mo and W dichalcogenides on substrates, while these sheets are free, and are themselves uncertain by 0.1 to 0.35 eV. With spin–orbit shifts added, HSE06's one-electron levels missed 21 measured depths by 0.30 eV on average (14% of the gap, against a mark of 10%), mostly by being shallower, and ordered 87% of clearly different pairs rightly. Its charge transition levels missed 12 by 0.29 eV (15%), the screened hybrid's by 0.27 (14%), and both ordered only 55% rightly. HSE06 had the measured type of doping in 24 of 26 cases, and the site, shape or spin in 10 of 14, some of them measured on thicker crystals, and two hosts' ionisation energies missed by 3% on average. Before doubtful measurements were set aside those were 25 of 29, 10 of 15 and, for three hosts, 6%. No formation energy was checked against a measurement. In r²SCAN+rVV10, and mostly in Mo and W dichalcogenides, a cell about twice as large moved formation energies and levels by 0.02 eV on average (under 1% of the mean energy or gap), though a shallow carrier's can move by 0.2. In that functional VASP repeated 49 formation energies to 0.02 eV on average (0.7% of their mean size), and 99 levels to under 0.01 eV (0.3% of the gap). In 59 cases from across this kind, a search with three times the starts found an HSE06 state that was over 0.1 eV lower (4% of a typical gap) at 10 of 195 charges, by up to 0.85 eV, though at none in a Mo or W dichalcogenide.", "definitions": "A defect counts as named while its guests stay near their sites and no other atom leaves its own by most of a bond. Other defects of the same atoms, such as swaps, weren't searched in full. Charge transition levels are thermodynamic, between the lowest shapes and spins found at each charge, and include the weakly screened energy of charging a sheet in vacuum. Of the band gaps, only the screened hybrid's and G₀W₀'s have that energy too, so a level just beyond another method's edge (a negative depth) can be inside a free sheet's gap. The screened hybrid's depths can be a few tenths of an eV too large, as its gap is mostly wider than G₀W₀'s and lacks spin–orbit coupling. A substrate or a dielectric would narrow the gap, and make donors and acceptors shallower. A carrier spreads over the cell if its mean weight on the outer half of the atoms is over 60% of that on all. A charge that is only such a carrier isn't counted, and a method that doesn't hold a charge has no value for its levels. A defect that is positive at mid-gap acts as a donor, and one that is negative as an acceptor, while a neutral one may still be a deep trap. There two charges are given where a level lies within 0.1 eV, and a neutral defect's spread carrier counts as given up. The screening length is 2π times the in-plane polarisability. One-electron levels are Kohn–Sham eigenvalues above that method's valence band, aligned by the far atoms with no charge correction. They're among the ten bands on either side of the last filled one, less those that spread over the cell. Without spin or spin–orbit coupling each holds two electrons. HSE06's solid reservoirs have r²SCAN+rVV10's cells, which are scaled to its own minimum unless they hold layers, chains or molecules. In a limit that is rich in one of the host's elements, the monolayer sets the other's, and no further compound is considered. A method in which the monolayer is unstable against its elements has no such limits. Heights count from the bent sheet, and nearest atoms are in Å from the defect's middle, with z along the normal. Moments are Hirshfeld's. A small v is a vacancy.", "notes": ["The functionals differ over magnetic metals, and HSE06 suits them least, so formation energies from metallic Co are less sure, though the levels don't rest on that. In HSE06, r²SCAN+rVV10 and rev-vdW-DF2 that metal has 2.0, 1.7 and 1.6 μB, and a cohesion of 3.2, 4.9 and 5.2 eV an atom.", "Co_Mo(+1) has its Co 0.16 Å from the site in r²SCAN+rVV10, from which rev-vdW-DF2 starts, against HSE06's 0.02.", "Co_Mo(0) has opposed moments in HSE06, which favours them, so it may be a broken-symmetry stand-in for the true spin state. Its largest moment is 2.4 μB there, and 1.3 in r²SCAN+rVV10.", "Co_Mo(-1) has opposed moments in HSE06, which favours them, so it may be a broken-symmetry stand-in for the true spin state. Its largest moment is 2.5 μB there, and 1.8 in r²SCAN+rVV10.", "In r²SCAN+rVV10 the level to the charge +2 lies well inside the valence band, and isn't listed."], "host_values": {"lattice_constants_Å": {"HSE06": [3.213], "r²SCAN+rVV10": [3.236], "rev-vdW-DF2": [3.233]}, "bonds_in_HSE06_Å": {"Mo–S": [2.4]}, "band_gap_eV": {"HSE06": 1.75, "screened hybrid": 2.24, "r²SCAN+rVV10": 1.29, "rev-vdW-DF2": 1.31, "r²SCAN+rVV10 with spin–orbit coupling": 1.29}, "valence_band_from_the_vacuum_eV": {"HSE06": -6.28, "screened hybrid": -6.51, "r²SCAN+rVV10": -6.02, "rev-vdW-DF2": -6.06, "r²SCAN+rVV10 with spin–orbit coupling": -6.01}, "static_screening_length_in_r²SCAN+rVV10_Å": 43.9, "formation_energy_eV_per_formula_unit": {"HSE06": -2.88, "r²SCAN+rVV10": -2.74, "rev-vdW-DF2": -2.64}}, "formation_energy_when_neutral_eV": {"from hcp Co and bcc Mo": {"HSE06": 4.25, "r²SCAN+rVV10": 4.12, "rev-vdW-DF2": 3.98}, "on the two limits": "They are lower bounds, since a guest's own compounds with the host's elements may form first, which can raise them by several eV.", "Mo-rich, with Co from hcp Co": {"HSE06": 4.25, "r²SCAN+rVV10": 4.12, "rev-vdW-DF2": 3.98}, "S-rich, with Co from hcp Co": {"HSE06": 1.37, "r²SCAN+rVV10": 1.38, "rev-vdW-DF2": 1.34}}, "charge_with_the_Fermi_level_at_mid_gap": {"HSE06": "0", "screened hybrid": "0", "r²SCAN+rVV10": "0", "rev-vdW-DF2": "0"}, "charges_stable_within_the_gap": {"HSE06": [1, 0, -1], "screened hybrid": [1, 0, -1]}, "charge_transition_levels": [{"transition": "(+1/0)", "from_the_vacuum_eV": {"HSE06": -6.11, "screened hybrid": -6.05, "r²SCAN+rVV10": -6.0, "rev-vdW-DF2": -5.89, "r²SCAN+rVV10 with spin–orbit coupling": -6.0}, "above_the_valence_band_eV": {"HSE06": 0.17, "screened hybrid": 0.45, "r²SCAN+rVV10": 0.01, "rev-vdW-DF2": 0.17, "r²SCAN+rVV10 with spin–orbit coupling": 0.01}, "below_the_conduction_band_eV": {"HSE06": 1.58, "screened hybrid": 1.79, "r²SCAN+rVV10": 1.28, "rev-vdW-DF2": 1.14, "r²SCAN+rVV10 with spin–orbit coupling": 1.28}}, {"transition": "(0/-1)", "from_the_vacuum_eV": {"HSE06": -5.17, "screened hybrid": -5.11, "r²SCAN+rVV10": -5.06, "rev-vdW-DF2": -4.99, "r²SCAN+rVV10 with spin–orbit coupling": -5.06}, "above_the_valence_band_eV": {"HSE06": 1.1, "screened hybrid": 1.39, "r²SCAN+rVV10": 0.95, "rev-vdW-DF2": 1.06, "r²SCAN+rVV10 with spin–orbit coupling": 0.95}, "below_the_conduction_band_eV": {"HSE06": 0.65, "screened hybrid": 0.85, "r²SCAN+rVV10": 0.34, "rev-vdW-DF2": 0.25, "r²SCAN+rVV10 with spin–orbit coupling": 0.34}}, {"transition": "(-1/-2)", "from_the_vacuum_eV": {"HSE06": -4.2, "screened hybrid": -4.2, "r²SCAN+rVV10": -4.21, "rev-vdW-DF2": -4.0, "r²SCAN+rVV10 with spin–orbit coupling": -4.21}, "above_the_valence_band_eV": {"HSE06": 2.08, "screened hybrid": 2.31, "r²SCAN+rVV10": 1.8, "rev-vdW-DF2": 2.06, "r²SCAN+rVV10 with spin–orbit coupling": 1.8}, "below_the_conduction_band_eV": {"HSE06": -0.33, "screened hybrid": -0.07, "r²SCAN+rVV10": -0.51, "rev-vdW-DF2": -0.75, "r²SCAN+rVV10 with spin–orbit coupling": -0.51}}], "agreement_of_the_methods": "HSE06, r²SCAN+rVV10 and rev-vdW-DF2 agree on the sign of the formation energy from the elements, and span 0.27 eV, or 6% of the largest. HSE06, screened hybrid, r²SCAN+rVV10 and rev-vdW-DF2 agree on its charge at mid-gap. From the vacuum, the 4 functionals' (+1/0) levels span 0.22 eV, or 13% of HSE06's gap. From the vacuum, the 4 functionals' (0/-1) levels span 0.18 eV, or 10% of HSE06's gap. From the vacuum, the 4 functionals' (-1/-2) levels span 0.21 eV, or 12% of HSE06's gap.", "states": [{"charge": 1, "method": "HSE06", "net_spin_μB": 2, "structure": "One Co lies on a site of Mo, with 6 S at 2.46 Å and 6 Mo at 3.24 (×4) and 3.26 (×2) Å.", "largest_moments_μB": ["Co 2.38", "Mo -0.28", "Mo -0.28", "Mo -0.17", "Mo -0.16", "S 0.11", "S 0.11"], "Bader_charges_e": ["Co +0.91"], "one_electron_levels_in_the_gap_eV": {"HSE06": ["0.81: up, empty, 60% on Mo, 35% on S, 5% on Co", "0.85: up, empty, 62% on Mo, 34% on S", "1.22: up, empty, 68% on Mo, 28% on S", "1.01 (×2): down, empty, 55% on Mo, 31% on S, 15% on Co"], "r²SCAN+rVV10 with spin–orbit coupling": ["0.03: filled", "0.54: empty", "0.60: empty", "0.66: empty", "0.71: empty", "0.75: empty", "0.94: empty", "1.00: empty", "1.23: empty"]}, "charge_correction_eV": 0.7, "nearest_atoms": ["Co 0.00 0.00 0.00", "S -1.68 -0.95 1.53", "S -1.68 -0.95 -1.53", "S -0.01 1.93 1.53", "S -0.01 1.93 -1.53", "S 1.68 -0.97 -1.53", "S 1.68 -0.97 1.53", "Mo 1.56 2.84 0.00", "Mo -1.68 -2.77 0.00", "Mo 1.66 -2.79 0.00", "Mo 3.24 -0.04 0.00", "Mo -3.26 -0.01 0.00", "Mo -1.62 2.83 0.00"], "next_states_found": [{"higher_by_eV": {"HSE06": 0.15}, "net_spin_μB": 2, "structure": "One Co lies 0.20 Å sideways from a site of Mo, with 6 S at 2.30 (×4) and 2.56 (×2) Å and 4 Mo at 3.08, 3.15 (×2) and 3.34 Å."}, {"higher_by_eV": {"HSE06": 0.21}, "net_spin_μB": 0, "structure": "One Co lies 0.22 Å sideways from a site of Mo, with 6 S at 2.31 (×4) and 2.58 (×2) Å and 4 Mo at 3.07, 3.13 (×2) and 3.34 Å. Its moments are opposed (a broken-symmetry state), so this isn't a true gap between multiplets."}]}, {"charge": 0, "method": "HSE06", "net_spin_μB": 3, "structure": "One Co lies 0.10 Å sideways from a site of Mo, with 6 S at 2.43 (×2) and 2.48 (×4) Å and 6 Mo at 3.17, 3.19, 3.22, 3.25 and 3.35 (×2) Å.", "largest_moments_μB": ["Co 2.44", "Mo 0.38", "Mo -0.33", "Mo 0.32", "Mo -0.22", "Mo -0.21", "S 0.12"], "Bader_charges_e": ["Co +0.93"], "one_electron_levels_in_the_gap_eV": {"HSE06": ["0.19: up, filled, 61% on Mo, 35% on S", "1.06: up, empty, 60% on Mo, 35% on S", "1.26: up, empty, 67% on Mo, 29% on S", "1.26: down, empty, 53% on Mo, 29% on S, 19% on Co", "1.42: down, empty, 62% on Mo, 28% on S, 10% on Co"], "r²SCAN+rVV10 with spin–orbit coupling": ["0.10: filled", "0.15: filled", "0.25: filled", "0.71: empty", "0.90: empty", "0.94: empty", "1.09: empty", "1.14: empty"]}, "nearest_atoms": ["Co 0.00 0.00 0.00", "S -1.74 -0.90 -1.51", "S -1.74 -0.90 1.51", "S 1.62 -0.96 1.54", "S 1.62 -0.96 -1.54", "S -0.11 1.95 1.52", "S -0.11 1.95 -1.52", "Mo 3.16 -0.03 0.00", "Mo 1.57 -2.78 0.00", "Mo 1.47 2.86 0.00", "Mo -1.74 -2.75 0.00", "Mo -3.35 0.02 0.00", "Mo -1.73 2.87 0.00"], "next_states_found": [{"higher_by_eV": {"HSE06": 0.15}, "net_spin_μB": 1, "structure": "One Co lies 0.15 Å sideways from a site of Mo, with 6 S at 2.40 (×2) and 2.50 (×4) Å and 4 Mo at 3.13 (×2) and 3.24 (×2) Å. Its moments are opposed (a broken-symmetry state), so this isn't a true gap between multiplets."}, {"higher_by_eV": {"HSE06": 0.17}, "net_spin_μB": 3, "structure": "One Co lies 0.23 Å sideways from a site of Mo, with 6 S at 2.29 (×4) and 2.58 (×2) Å and 4 Mo at 3.06 (×2) and 3.29 (×2) Å."}]}, {"charge": -1, "method": "HSE06", "net_spin_μB": 4, "structure": "One Co lies on a site of Mo, with 6 S at 2.45 (×4) and 2.47 (×2) Å and 6 Mo at 3.22 (×2) and 3.29 (×4) Å.", "largest_moments_μB": ["Co 2.53", "Mo 0.34", "Mo 0.34", "Mo -0.31", "Mo -0.31", "Mo 0.30", "Mo 0.29"], "Bader_charges_e": ["Co +0.96"], "one_electron_levels_in_the_gap_eV": {"HSE06": ["0.14 (×2): up, filled, 84% on S, 12% on Co, 5% on Mo", "0.40: up, filled, 58% on Mo, 37% on S, 5% on Co", "0.46: up, filled, 62% on Mo, 34% on S, 5% on Co", "1.36: up, empty, 66% on Mo, 30% on S", "0.05: down, filled, 60% on Mo, 29% on S, 11% on Co", "1.60 (×2): down, empty, 62% on Mo, 26% on S, 12% on Co"], "r²SCAN+rVV10 with spin–orbit coupling": ["0.30: filled", "0.36: filled", "0.43: filled", "0.51: filled", "1.08 (×2): empty", "1.25: empty"]}, "charge_correction_eV": 0.76, "nearest_atoms": ["Co 0.00 0.00 0.00", "S 1.69 -0.97 -1.52", "S 1.69 -0.97 1.52", "S -1.64 -1.00 1.52", "S -1.64 -1.00 -1.52", "S 0.05 1.92 1.52", "S 0.05 1.92 -1.52", "Mo -3.22 -0.06 0.00", "Mo -1.55 2.82 0.00", "Mo 1.68 -2.83 0.00", "Mo 3.29 -0.04 0.00", "Mo -1.64 -2.84 0.00", "Mo 1.64 2.84 0.00"], "next_states_found": [{"higher_by_eV": {"HSE06": 0.23}, "net_spin_μB": 4, "structure": "One Co lies 0.18 Å sideways from a site of Mo, with 6 S at 2.29 (×4) and 2.58 (×2) Å and 4 Mo at 3.12 (×2) and 3.26 (×2) Å."}, {"higher_by_eV": {"HSE06": 0.33}, "net_spin_μB": 2, "structure": "One Co lies 0.21 Å sideways from a site of Mo, with 6 S at 2.28 (×2), 2.30 (×2) and 2.60 (×2) Å and 4 Mo at 3.09, 3.12, 3.24 and 3.30 Å. Its moments are opposed (a broken-symmetry state), so this isn't a true gap between multiplets."}]}, {"charge": -2, "method": "HSE06", "net_spin_μB": 5, "structure": "One Co lies on a site of Mo, with 6 S at 2.44 (×4) and 2.46 (×2) Å and 6 Mo at 3.26 (×4) and 3.28 (×2) Å.", "largest_moments_μB": ["Co 2.60", "Mo 0.39", "Mo 0.39", "Mo 0.20", "Mo 0.16", "S 0.15", "S 0.15"], "Bader_charges_e": ["Co +0.98"], "one_electron_levels_in_the_gap_eV": {"HSE06": ["0.31 (×2): up, filled, 83% on S, 12% on Co, 5% on Mo", "0.52: up, filled, 57% on Mo, 38% on S, 5% on Co", "0.58: up, filled, 59% on Mo, 37% on S", "0.78: up, filled, 66% on Mo, 29% on S, 5% on Co", "0.39: down, filled, 58% on Mo, 28% on S, 14% on Co", "1.69: down, empty, 72% on Mo, 22% on S, 6% on Co"], "r²SCAN+rVV10 with spin–orbit coupling": ["0.00: filled", "0.12 (×2): filled", "0.53 (×2): filled", "0.56: filled", "0.61: filled", "0.73: filled"]}, "charge_correction_eV": 2.98, "nearest_atoms": ["Co 0.00 0.00 -0.01", "S 1.66 -0.95 1.50", "S -1.65 -0.95 1.50", "S -1.66 -0.95 -1.52", "S 1.66 -0.95 -1.52", "S 0.00 1.93 1.51", "S 0.00 1.94 -1.53", "Mo -3.26 -0.04 -0.01", "Mo -1.62 -2.83 -0.01", "Mo 3.26 -0.04 -0.01", "Mo 1.63 -2.83 -0.01", "Mo -1.61 2.86 -0.01", "Mo 1.61 2.86 -0.01"], "next_states_found": [{"higher_by_eV": {"HSE06": 0.16}, "net_spin_μB": 3, "structure": "One Co lies 0.09 Å sideways from a site of Mo, with 6 S at 2.40 (×2) and 2.49 (×4) Å and 5 Mo at 3.19 (×2), 3.27 (×2) and 3.36 Å. Its moments are opposed (a broken-symmetry state), so this isn't a true gap between multiplets."}, {"higher_by_eV": {"HSE06": 0.41}, "net_spin_μB": 3, "structure": "One Co lies 0.24 Å sideways from a site of Mo, with 6 S at 2.28 (×4) and 2.59 (×2) Å and 3 Mo at 3.06, 3.13 and 3.20 Å."}]}], "lowest_neutral_shapes_of_the_search": [{"method": "r²SCAN+rVV10, roughly, in the small cell", "above_the_lowest_eV": 0.0, "net_spin_μB": 3, "structure": "One Co lies 0.27 Å sideways from a site of Mo, with 6 S at 2.28 (×4), 2.56 and 2.58 Å and 4 Mo at 3.02 (×2) and 3.29 (×2) Å."}, {"method": "r²SCAN+rVV10, roughly, in the small cell", "above_the_lowest_eV": 0.04, "net_spin_μB": 1, "structure": "One Co lies 0.27 Å along the normal and 0.45 Å sideways from a site of Mo, with 5 S at 2.19, 2.22, 2.24, 2.30 and 2.33 Å and 3 Mo at 2.88, 2.95 and 3.16 Å. From it, that site's other neighbours are 1 S at 3.32 Å."}, {"method": "r²SCAN+rVV10, roughly, in the small cell", "above_the_lowest_eV": 0.05, "net_spin_μB": 3, "structure": "One Co lies on a site of Mo, with 6 S at 2.29 (×3) and 2.31 (×3) Å and 6 Mo at 3.28 Å."}], "run_times": ["r²SCAN+rVV10 single point in our DFT code (48 atoms): 21 s on 4 vCPUs (Intel Xeon).", "r²SCAN+rVV10 rough relaxations of the search, up to eight in turn, in our DFT code, 22 runs (48 atoms): 61 to 1,195 s each on 4 vCPUs (AMD EPYC 9755).", "relaxations with a learned potential, and not DFT (48 atoms): 5 s on one shared H100.", "r²SCAN+rVV10 single point in our DFT code, 6 runs (108 atoms): 31 to 160 s each on 16 vCPUs (AMD EPYC, AMD EPYC 9755, Intel Xeon, Intel Xeon 6975P-C).", "r²SCAN+rVV10 relaxation in our DFT code, 19 runs (108 atoms): 96 to 471 s each on 16 vCPUs (AMD EPYC 9755).", "HSE06 single point in our DFT code (108 atoms): 9 s on one H200.", "HSE06 relaxation in our DFT code, 19 runs (108 atoms): 14 to 87 s each on one H100.", "HSE06 search for a lower electronic state in our DFT code, 4 runs (108 atoms): 48 to 103 s each on one H100.", "r²SCAN+rVV10 search for a lower electronic state in our DFT code, 8 runs (108 atoms): 486 to 1,912 s each on 16 vCPUs (AMD EPYC 9755, Intel Xeon 6975P-C).", "screened hybrid single point in our DFT code (108 atoms): 23 s on one H100.", "screened hybrid single point with a search for a lower electronic state in our DFT code, 4 runs (108 atoms): 121 to 141 s each on one H100.", "rev-vdW-DF2 single point in our DFT code (108 atoms): 69 s on 16 vCPUs (Intel Xeon).", "rev-vdW-DF2 relaxation with a search for a lower electronic state in our DFT code, 4 runs (108 atoms): 209 to 310 s each on 16 vCPUs (AMD EPYC 9755, Intel Xeon 6975P-C).", "r²SCAN+rVV10 spin–orbit single point in our DFT code (108 atoms): 21 s on one H100.", "r²SCAN+rVV10 spin–orbit single point with a search for a lower electronic state in our DFT code, 4 runs (108 atoms): 35 to 60 s each on one H100."]}